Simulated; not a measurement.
{"formula": "AlCr4Te8", "space_group": "F-43m", "property": "magnetic moments under pressure", "method": {"name": "r²SCAN+rVV10, from cells of slightly less and more volume with the shape and atoms relaxed, at 0 K", "program": "dft", "known_error": "In our tests of r²SCAN on three strongly magnetic metals, the net moment's fall with pressure was within 12% of the measured one in two of them, but three times too small in YFe₂, and in 29 crystals whose d ln m/d ln V was 1 or more, another meta-GGA found no magnetic order in half, and typically differed by a factor of two in the rest."}, "notes": ["The values leave out spin–orbit coupling.", "The remaining notes are on the crystal's structure and ground state.", "r²SCAN+rVV10 can give a metal moments that are too large, or that the real one lacks, and can choose the wrong order."], "values": {"log_moment_slope_with_log_volume": 0.59, "hydrostatic_bulk_modulus_GPa": 43.8}, "structure": {"cell": {"a": 11.238}, "sites": [["Al", "4a", 0, 0, 0], ["Cr", "16e", 0.3813, 0.3813, 0.3813], ["Te", "16e", 0.1346, 0.1346, 0.1346], ["Te", "16e", 0.6207, 0.6207, 0.6207]], "relaxed_in": "r²SCAN+rVV10", "starting_structure": "a guess, made by putting other elements into another crystal's structure, and relaxing or resizing it with learned potentials"}, "ground_state": {"method": "r²SCAN+rVV10", "program": "dft", "energy_above_hull_meV_per_atom": 15, "magnetic_order": "ferromagnetic"}, "notes_on_the_results": {"notes": ["With 2% less and more volume (steps of 0.02 in ln V), and the shape and atoms relaxed, in the same magnetic order, the pressure changes by +0.92 and −0.83 GPa, which is a bulk modulus of 43.8 GPa.", "The integral of the spin density's size, which is 1.23 μB per atom, changes by −1.18% when squeezed and by +1.17% when stretched, so d ln m/d ln V is 0.59. The net moment changes by −0.014 and +0.014 μB per formula unit.", "The remaining notes are on the crystal's structure and ground state.", "Spin–orbit coupling takes the ground state's density of states at the Fermi level from 0.39 to 0.30 per eV per atom."]}, "run_times": {"this_property": ["r²SCAN+rVV10 relaxation in a fixed cell, 3 runs (13 atoms, 7×7×7 k-mesh, spin-polarised): from 41 s to 53 s (both of those: 5 steps) on 16 vCPUs (AMD EPYC), summing to 2.3 min."]}}